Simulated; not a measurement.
{"formula": "PaRh2Pt", "space_group": "P4/mmm", "property": "Bader charges", "method": {"name": "r²SCAN, with Bader's analysis of the density", "program": "our DFT code", "known_error": "In our tests on over 100 crystals, our DFT code's and VASP's mean charges of an element differed by 0.01 e in the median, and by about 0.3 e at most, in perchlorates, where our DFT code's match a calculation with all the electrons."}, "notes": ["A Bader charge is not an oxidation state: in a salt it's usually smaller, and in an alloy it also counts how the atoms share the space.", "Our own script averages the atoms' charges, and gives any maximum of the density on a bond between two like atoms of a non-metal or metalloid to those atoms.", "Electrons between the atoms, as in an electride, count as an atom's unless the density has a maximum there.", "The values leave out spin–orbit coupling.", "The remaining notes are on the crystal's structure and ground state.", "Few compounds of Pa have been made, so a missing competing phase is likelier than usual.", "DFT can miss strong correlation in the 5f bands of protactinium, so the real states at the Fermi level may be quite different."], "values": {"mean_charges_e": {"Pa": 1.72, "Rh": -0.44, "Pt": -0.84}, "mean_basin_volumes_Å3": {"Pa": 16.9, "Rh": 15.9, "Pt": 18.4}}, "structure": {"cell": {"a": 4.126, "c": 3.94}, "sites": [["Pa", "1a", 0, 0, 0], ["Rh", "2e", 0, 0.5, 0.5], ["Pt", "1c", 0.5, 0.5, 0]], "relaxed_in": "r²SCAN", "starting_structure": "a calculated one from the Open Quantum Materials Database"}, "ground_state": {"method": "r²SCAN", "program": "our DFT code", "energy_above_hull_meV_per_atom": 0, "magnetic_order": "none"}, "run_times": {"this_property": ["Our DFT code, r²SCAN single point with Bader charges (4 atoms, 3,168 k-points): 51 s on 4 vCPUs (Intel Xeon)."]}}